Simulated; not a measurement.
{"formula": "SrPtGeSi2", "space_group": "I4mm", "property": "Bader charges", "method": {"name": "r²SCAN, with Bader's analysis of the density", "program": "our DFT code", "known_error": "In our tests on over 100 crystals, our DFT code's and VASP's mean charges of an element differed by 0.01 e in the median, and by about 0.3 e at most, in perchlorates, where our DFT code's match a calculation with all the electrons."}, "notes": ["A Bader charge is not an oxidation state: in a salt it's usually smaller, and in an alloy it also counts how the atoms share the space.", "Our own script averages the atoms' charges, and gives any maximum of the density on a bond between two like atoms of a non-metal or metalloid to those atoms.", "Electrons between the atoms, as in an electride, count as an atom's unless the density has a maximum there.", "The values leave out spin–orbit coupling."], "structure": {"cell": {"a": 4.366, "c": 10.094}, "sites": [["Sr", "2a", 0, 0, 0], ["Pt", "2a", 0, 0, 0.347], ["Ge", "2a", 0, 0, 0.5997], ["Si", "4b", 0, 0.5, 0.2442]], "relaxed_in": "r²SCAN", "starting_structure": "a calculated one from the Open Quantum Materials Database"}, "values": {"mean_charges_e": {"Sr": 1.4, "Pt": -1.78, "Ge": -0.43, "Si": 0.41}, "mean_basin_volumes_Å3": {"Sr": 17.5, "Pt": 26.0, "Ge": 20.6, "Si": 16.0}}, "ground_state": {"method": "r²SCAN", "program": "our DFT code", "energy_above_hull_meV_per_atom": 16, "magnetic_order": "none"}, "run_times": {"this_property": ["Our DFT code, r²SCAN single point with Bader charges (5 atoms, 972 k-points): 10 s on 4 vCPUs (AMD EPYC)."]}}